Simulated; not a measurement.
{"material": "amorphous Zr₅₄Al₄₆ oxynitride with 45% N", "family": "amorphous high-κ oxides", "design": {"base": "Zr", "second": "Al", "second_percent": 46, "third": null, "third_percent": 0, "fourth": null, "fourth_percent": 0, "nitrogen": 45}, "nominal_atomic_percent": {"Al": 18.81, "N": 26.59, "O": 32.5, "Zr": 22.09}, "method": "One cell of this glass, which learned potentials quenched from the melt and DFT then relaxed. One cell's values scatter about the glass's. Springs kept the hot anions from pairing. So fast a quench leaves more disorder than a real glass has, and the composition may really crystallise or unmix. VASP then calculated the cells in r²SCAN+rVV10 at one k-point, without spin. A cell counts as relaxed if no force is over 0.15 eV/Å. A learned potential proposes how the ions follow a strain or a field, and directions in which it slides are pinned. That can leave one cell's modulus a fifth too high. The moduli are Voigt's averages, an upper bound. Neighbours are counted within 1.32 times the cation's usual distance to its three nearest anions, and their means are over the cations. The mean bond length averages each kind of bond's median. The formation energy is from the elements' crystals and molecules, whose runs had their own cutoff and k-meshes, with no correction. The electrons' responses are plain r²SCAN's. The spectrum is of independent electrons on a finer mesh, with the empty bands raised by HSE06's shift. Tauc's line is fitted where α is 30,000 to 200,000 per cm, and no gap is given where it ends well below the cells' lowest transitions. The index is at 633 nm, from ε∞ in a finite field, with that spectrum's dispersion.", "check_against_measurements": {"summary": "Against measurements on dense films and bulk glasses of oxides and oxynitrides, this method's mean error, and its root-mean-square error in a change, were: density 1% low and 5% (45 cases); Young's modulus 18% low and 21% (29 cases); index 1% high and 3% (34 cases); dielectric constant κ 3% low and 37% (76 cases); Tauc gap 13% low and 23% (31 cases, and 1 with no value). Over amorphous materials of all sorts, they were 1% high and 2% for 50 bond lengths, and 1% high and 13% for 53 coordination numbers. No formation energy or thermal conductivity was compared.", "properties": {"density": {"bar": "met", "least_change_taken_as_resolved": "12%"}, "Young's modulus": {"bar": "missed, with an error in a change of 21% (23% among films), against a bar of 11% and 64% for predicting no change", "least_change_taken_as_resolved": "26%"}, "refractive index": {"bar": "missed, with an error in a change of 4.1% among films, against a bar of 3.5% and 19% for predicting no change", "least_change_taken_as_resolved": "7%"}, "dielectric constant κ": {"bar": "missed, with an error in a change of 37% (45% among films), against a bar of 15% and 90% for predicting no change", "least_change_taken_as_resolved": "57%"}, "Tauc gap": {"bar": "missed, with an error in a change of 23%, against a bar of 9% and 39% for predicting no change", "least_change_taken_as_resolved": "26%"}, "mean bond length": {"bar": "missed, with an error in a change of 2.7% among films, against a bar of 2% and 22% for predicting no change", "least_change_taken_as_resolved": "4%"}, "mean coordination number": {"bar": "missed, with an error in a change of 13% (15% among films), against a bar of 10% and 69% for predicting no change", "least_change_taken_as_resolved": "17%"}}}, "known_limit": "In the comparison with measurements, five of nine films with much La or Zr had a calculated κ of 1.6 to 1.8 times the measured one, though two of LaLuO₃ had a third too little. So a rise in κ that comes from adding either may not be real.", "atoms_in_the_cell": {"Al": 19, "N": 27, "O": 32, "Zr": 22}, "density_g_per_cm3": 4.632, "youngs_modulus_gpa": 173.707, "mean_coordination": 5.268, "mean_bond_length_angstrom": 2.051, "formation_energy_ev_per_atom": -2.493, "bulk_modulus_gpa": 148.578, "shear_modulus_gpa": 66.547, "failures": [], "structure_from_the_learned_potential": {"cubic_cell_side_angstrom": 10.696, "positions_angstrom": {"Al": [[7.221, 3.78, 3.405], [6.336, 4.628, 10.114], [2.327, 1.829, 2.216], [9.984, 6.418, 5.927], [6.739, 1.222, 1.116], [0.931, 2.631, 8.053], [6.225, 9.403, 2.928], [0.157, 0.311, 2.963], [6.425, 7.274, 9.998], [6.452, 2.944, 6.749], [9.382, 2.606, 5.572], [4.875, 3.804, 1.563], [6.157, 6.318, 2.412], [5.098, 5.008, 5.441], [7.077, 1.312, 4.322], [4.447, 10.495, 5.225], [0.85, 6.559, 3.067], [3.086, 5.342, 3.344], [4.359, 2.722, 4.286]], "N": [[0.81, 2.003, 3.418], [8.139, 1.349, 10.619], [3.507, 4.295, 4.814], [2.29, 1.25, 7.772], [6.907, 10.121, 1.419], [9.725, 6.291, 2.474], [2.288, 3.587, 8.889], [4.473, 5.508, 2.201], [10.076, 2.764, 9.053], [0.389, 5.519, 4.604], [0.033, 5.337, 7.32], [1.756, 2.258, 0.496], [2.78, 9.715, 5.004], [6.163, 2.834, 4.882], [7.701, 5.959, 9.687], [2.699, 6.038, 7.098], [4.016, 2.501, 2.515], [9.992, 10.447, 1.429], [5.045, 6.076, 9.62], [2.657, 7.035, 4.079], [6.891, 4.649, 1.541], [2.911, 10.428, 10.085], [0.486, 2.738, 6.184], [7.022, 7.813, 3.306], [10.004, 3.733, 1.12], [1.681, 5.121, 2.063], [6.236, 9.068, 9.531]], "O": [[4.725, 3.637, 10.485], [7.177, 2.015, 2.653], [0.802, 8.232, 2.338], [6.355, 1.316, 7.522], [7.153, 3.499, 8.997], [4.528, 9.532, 2.529], [8.432, 10.4, 8.381], [6.052, 10.559, 4.351], [8.572, 1.016, 5.269], [6.465, 5.341, 4.173], [2.361, 8.444, 7.706], [10.455, 7.923, 6.937], [5.679, 7.516, 0.963], [4.837, 9.45, 6.597], [10.156, 9.86, 4.085], [2.326, 5.987, 9.901], [7.515, 8.898, 6.336], [8.293, 5.941, 6.511], [3.772, 1.416, 5.296], [9.218, 7.665, 4.797], [5.194, 6.777, 5.869], [0.175, 0.159, 9.774], [5.285, 4.246, 7.073], [3.02, 8.349, 0.93], [10.373, 5.602, 9.889], [0.677, 8.373, 9.719], [8.635, 7.949, 0.675], [5.159, 1.043, 0.189], [8.283, 3.192, 6.859], [1.907, 10.69, 2.296], [8.885, 3.561, 4.12], [0.361, 10.554, 6.665]], "Zr": [[3.369, 7.813, 6.06], [1.172, 4.343, 0.042], [9.203, 8.24, 2.663], [10.652, 3.954, 3.057], [4.776, 9.708, 0.373], [6.46, 9.958, 7.72], [7.174, 7.149, 5.282], [8.916, 4.864, 8.31], [3.286, 1.812, 9.854], [3.764, 6.534, 0.554], [2.71, 8.882, 3.162], [1.147, 9.55, 0.539], [1.047, 6.832, 8.386], [1.547, 10.129, 8.415], [1.742, 1.068, 5.759], [1.557, 4.643, 5.979], [9.516, 9.479, 5.969], [10.201, 1.74, 0.35], [8.283, 1.78, 8.645], [8.909, 5.589, 0.758], [3.767, 4.959, 8.445], [8.345, 9.835, 10.608]]}}, "structure_relaxed_by_dft": {"cubic_cell_side_angstrom": 10.692, "positions_angstrom": {"Al": [[7.221, 3.784, 3.383], [6.335, 4.633, 10.113], [2.307, 1.834, 2.218], [9.981, 6.408, 5.92], [6.747, 1.217, 1.104], [0.922, 2.612, 8.049], [6.232, 9.404, 2.936], [0.133, 0.312, 2.969], [6.428, 7.273, 9.991], [6.449, 2.941, 6.729], [9.384, 2.611, 5.562], [4.864, 3.806, 1.568], [6.155, 6.317, 2.405], [5.102, 5.002, 5.433], [7.079, 1.318, 4.309], [4.456, 10.49, 5.229], [0.863, 6.571, 3.07], [3.088, 5.345, 3.346], [4.345, 2.719, 4.285]], "N": [[0.766, 2.027, 3.387], [8.133, 1.319, 10.586], [3.497, 4.297, 4.818], [2.319, 1.25, 7.775], [6.904, 10.118, 1.423], [9.734, 6.293, 2.475], [2.292, 3.577, 8.868], [4.473, 5.512, 2.204], [10.075, 2.766, 9.058], [0.393, 5.526, 4.607], [0.027, 5.332, 7.323], [1.754, 2.272, 0.493], [2.785, 9.711, 5.02], [6.154, 2.846, 4.863], [7.699, 5.959, 9.684], [2.692, 6.023, 7.102], [3.999, 2.502, 2.515], [9.971, 10.434, 1.43], [5.052, 6.076, 9.631], [2.656, 7.043, 4.063], [6.89, 4.651, 1.546], [2.93, 10.419, 10.091], [0.478, 2.718, 6.189], [7.024, 7.801, 3.292], [9.997, 3.748, 1.11], [1.691, 5.123, 2.053], [6.277, 9.074, 9.541]], "O": [[4.709, 3.658, 10.483], [7.177, 2.021, 2.637], [0.793, 8.232, 2.341], [6.35, 1.318, 7.501], [7.16, 3.501, 9.011], [4.533, 9.51, 2.548], [8.456, 10.384, 8.32], [6.058, 10.557, 4.355], [8.568, 1.029, 5.257], [6.47, 5.336, 4.168], [2.346, 8.424, 7.711], [10.441, 7.9, 6.936], [5.663, 7.526, 0.956], [4.837, 9.432, 6.595], [10.152, 9.848, 4.094], [2.335, 5.964, 9.905], [7.503, 8.874, 6.335], [8.294, 5.923, 6.502], [3.777, 1.412, 5.301], [9.21, 7.652, 4.793], [5.181, 6.767, 5.86], [0.2, 0.179, 9.783], [5.294, 4.25, 7.069], [3.016, 8.359, 0.929], [10.37, 5.603, 9.881], [0.647, 8.37, 9.728], [8.596, 7.94, 0.686], [5.172, 1.049, 0.169], [8.277, 3.194, 6.851], [1.879, 0.009, 2.309], [8.879, 3.568, 4.108], [0.381, 10.522, 6.676]], "Zr": [[3.363, 7.808, 6.062], [1.174, 4.336, 0.037], [9.198, 8.244, 2.675], [10.64, 3.976, 3.046], [4.803, 9.702, 0.39], [6.461, 9.956, 7.708], [7.171, 7.132, 5.277], [8.896, 4.861, 8.295], [3.294, 1.816, 9.856], [3.754, 6.538, 0.566], [2.697, 8.9, 3.17], [1.145, 9.537, 0.547], [1.033, 6.829, 8.389], [1.567, 10.125, 8.433], [1.758, 1.05, 5.782], [1.549, 4.631, 5.989], [9.509, 9.467, 5.992], [10.17, 1.746, 0.361], [8.286, 1.776, 8.627], [8.912, 5.61, 0.751], [3.778, 4.958, 8.443], [8.34, 9.805, 10.59]]}}, "run_times": ["melt and quench on the learned potential PET-MAD-S 1.6 (with VASP's single points, to correct its pressure), 6 runs (98 to 100 atoms): 5,174 to 11,827 s each on 4 vCPUs (AMD EPYC).", "r²SCAN+rVV10 relaxation in VASP, 6 runs (98 to 100 atoms): 191 to 494 s each on 16 vCPUs (AMD EPYC, Intel Xeon).", "r²SCAN response to a field in VASP, 4 runs (98 to 100 atoms): 966 to 1,934 s each on 16 vCPUs (AMD EPYC).", "r²SCAN+rVV10 force constants in VASP, 4 runs (98 to 100 atoms): 424 to 688 s each on 16 vCPUs (AMD EPYC).", "r²SCAN+rVV10 elastic constants in VASP, 6 runs (98 to 100 atoms): 698 to 1,041 s each on 16 vCPUs (AMD EPYC).", "HSE06 levels in VASP, 4 runs (98 to 100 atoms): 141 to 228 s each on 16 vCPUs (AMD EPYC, Intel Xeon).", "r²SCAN optical spectrum in VASP, 4 runs (98 to 100 atoms): 498 to 698 s each on 16 vCPUs (AMD EPYC, Intel Xeon)."]}